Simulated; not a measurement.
{"material": "amorphous Hf₃₅Ti₃₄Sc₃₁ oxide", "family": "amorphous high-κ oxides", "design": {"base": "Ti", "second": "Hf", "second_percent": 35, "third": "Sc", "third_percent": 31, "fourth": null, "fourth_percent": 0, "nitrogen": 0}, "nominal_atomic_percent": {"Hf": 12.3, "O": 64.85, "Sc": 10.9, "Ti": 11.95}, "method": "One cell of this glass, which learned potentials quenched from the melt and DFT then relaxed. One cell's values scatter about the glass's. Springs kept the hot anions from pairing. So fast a quench leaves more disorder than a real glass has, and the composition may really crystallise or unmix. VASP then calculated the cells in r²SCAN+rVV10 at one k-point, without spin. A cell counts as relaxed if no force is over 0.15 eV/Å. A learned potential proposes how the ions follow a strain or a field, and directions in which it slides are pinned. That can leave one cell's modulus a fifth too high. The moduli are Voigt's averages, an upper bound. Neighbours are counted within 1.32 times the cation's usual distance to its three nearest anions, and their means are over the cations. The mean bond length averages each kind of bond's median. The formation energy is from the elements' crystals and molecules, whose runs had their own cutoff and k-meshes, with no correction. The electrons' responses are plain r²SCAN's. The spectrum is of independent electrons on a finer mesh, with the empty bands raised by HSE06's shift. Tauc's line is fitted where α is 30,000 to 200,000 per cm, and no gap is given where it ends well below the cells' lowest transitions. The index is at 633 nm, from ε∞ in a finite field, with that spectrum's dispersion.", "check_against_measurements": {"summary": "Against measurements on dense films and bulk glasses of oxides and oxynitrides, this method's mean error, and its root-mean-square error in a change, were: density 1% low and 5% (45 cases); Young's modulus 18% low and 21% (29 cases); index 1% high and 3% (34 cases); dielectric constant κ 3% low and 37% (76 cases); Tauc gap 13% low and 23% (31 cases, and 1 with no value). Over amorphous materials of all sorts, they were 1% high and 2% for 50 bond lengths, and 1% high and 13% for 53 coordination numbers. No formation energy or thermal conductivity was compared.", "properties": {"density": {"bar": "met", "least_change_taken_as_resolved": "12%"}, "Young's modulus": {"bar": "missed, with an error in a change of 21% (23% among films), against a bar of 11% and 64% for predicting no change", "least_change_taken_as_resolved": "26%"}, "refractive index": {"bar": "missed, with an error in a change of 4.1% among films, against a bar of 3.5% and 19% for predicting no change", "least_change_taken_as_resolved": "7%"}, "dielectric constant κ": {"bar": "missed, with an error in a change of 37% (45% among films), against a bar of 15% and 90% for predicting no change", "least_change_taken_as_resolved": "57%"}, "Tauc gap": {"bar": "missed, with an error in a change of 23%, against a bar of 9% and 39% for predicting no change", "least_change_taken_as_resolved": "26%"}, "mean bond length": {"bar": "missed, with an error in a change of 2.7% among films, against a bar of 2% and 22% for predicting no change", "least_change_taken_as_resolved": "4%"}, "mean coordination number": {"bar": "missed, with an error in a change of 13% (15% among films), against a bar of 10% and 69% for predicting no change", "least_change_taken_as_resolved": "17%"}}}, "atoms_in_the_cell": {"Hf": 12, "O": 66, "Sc": 12, "Ti": 12}, "density_g_per_cm3": 6.114, "youngs_modulus_gpa": 130.535, "mean_coordination": 6.139, "mean_bond_length_angstrom": 2.065, "formation_energy_ev_per_atom": -3.611, "static_dielectric_constant": 24.252, "refractive_index": 2.232, "tauc_gap_ev": 4.185, "bulk_modulus_gpa": 127.003, "shear_modulus_gpa": 49.121, "electronic_dielectric_constant": 4.77, "hse06_gap_between_levels_at_gamma_ev": 4.177, "failures": [], "structure_from_the_learned_potential": {"cubic_cell_side_angstrom": 10.553, "positions_angstrom": {"Hf": [[5.648, 3.617, 4.28], [8.747, 6.642, 7.572], [1.104, 1.072, 8.276], [8.578, 5.052, 4.595], [10.317, 2.327, 3.711], [4.476, 9.055, 8.475], [7.372, 9.73, 1.211], [7.801, 10.386, 4.477], [2.689, 6.063, 9.19], [9.916, 3.845, 9.266], [3.57, 6.589, 3.225], [4.771, 4.076, 0.921]], "O": [[1.049, 4.643, 9.931], [6.419, 5.066, 0.364], [5.249, 7.315, 4.429], [1.791, 5.576, 7.257], [10.552, 1.812, 9.971], [5.855, 2.767, 7.553], [10.279, 6.047, 1.312], [2.97, 8.372, 2.048], [4.107, 2.055, 4.269], [6.798, 6.081, 7.998], [6.038, 8.901, 10.302], [10.498, 7.778, 7.018], [4.57, 4.6, 5.88], [5.833, 9.942, 4.822], [3.428, 10.015, 4.203], [0.529, 2.89, 7.778], [2.677, 7.872, 7.846], [10.443, 5.792, 4.997], [1.67, 1.256, 3.73], [2.925, 7.431, 5.083], [3.267, 2.599, 1.538], [5.778, 9.008, 2.381], [7.257, 0.995, 0.085], [9.378, 4.721, 7.449], [7.062, 4.255, 5.843], [1.439, 3.472, 4.662], [7.902, 6.717, 5.709], [0.364, 8.758, 1.7], [4.453, 7.159, 9.596], [9.974, 0.041, 7.827], [1.289, 7.266, 10.165], [3.828, 10.099, 6.735], [8.194, 9.592, 6.293], [5.025, 6.8, 1.792], [7.073, 0.669, 2.675], [9.388, 3.159, 5.422], [1.769, 0.312, 1.26], [8.666, 3.515, 0.259], [6.562, 5.28, 3.706], [4.574, 0.152, 1.303], [1.678, 6.109, 2.856], [5.935, 0.059, 8.428], [3.418, 9.391, 10.2], [8.035, 1.877, 8.149], [3.906, 4.51, 8.795], [9.652, 0.624, 4.64], [1.39, 0.294, 6.322], [3.089, 5.327, 0.684], [9.044, 5.867, 9.658], [0.874, 9.883, 9.714], [5.017, 2.459, 10.234], [2.864, 1.201, 9.236], [3.054, 2.25, 6.779], [8.319, 8.152, 8.854], [6.93, 1.842, 5.087], [3.927, 4.506, 3.208], [9.077, 9.774, 0.116], [8.189, 8.964, 3.136], [8.771, 3.643, 2.975], [9.668, 1.263, 2.019], [5.945, 3.033, 2.316], [0.624, 8.672, 4.474], [5.286, 8.013, 6.936], [7.786, 7.438, 0.95], [0.987, 3.489, 2.215], [8.666, 6.353, 3.081]], "Sc": [[10.257, 9.675, 6.055], [6.552, 6.803, 9.834], [6.818, 7.288, 3.031], [5.07, 0.46, 3.187], [8.382, 5.279, 1.215], [7.807, 2.312, 1.626], [0.532, 4.24, 6.276], [10.518, 7.152, 3.246], [9.638, 7.687, 10.518], [5.997, 6.2, 6.174], [1.653, 9.807, 3.148], [8.173, 10.089, 8.274]], "Ti": [[1.656, 7.238, 6.48], [4.619, 8.511, 1.009], [1.269, 5.031, 1.271], [7.728, 2.685, 6.481], [4.522, 8.808, 5.389], [10.477, 0.443, 0.561], [2.963, 0.817, 5.629], [6.311, 1.665, 9.143], [2.606, 2.974, 3.339], [1.75, 8.855, 0.354], [4.237, 3.537, 7.341], [3.336, 1.139, 0.407]]}}, "structure_relaxed_by_dft": {"cubic_cell_side_angstrom": 10.54, "positions_angstrom": {"Hf": [[5.671, 3.549, 4.309], [8.741, 6.651, 7.522], [1.094, 1.078, 8.269], [8.58, 5.035, 4.601], [10.317, 2.315, 3.715], [4.544, 9.105, 8.476], [7.333, 9.696, 1.206], [7.764, 10.388, 4.493], [2.668, 6.042, 9.173], [9.796, 3.795, 9.206], [3.538, 6.567, 3.253], [4.793, 4.151, 1.004]], "O": [[0.979, 4.636, 9.884], [6.441, 5.055, 0.345], [5.222, 7.308, 4.419], [1.77, 5.605, 7.255], [0.011, 1.817, 9.975], [5.81, 2.674, 7.484], [10.261, 6.057, 1.295], [2.993, 8.352, 2.032], [4.125, 2.016, 4.253], [6.794, 6.068, 7.952], [6.036, 8.888, 10.237], [10.477, 7.804, 7.03], [4.575, 4.558, 5.858], [5.812, 9.885, 4.771], [3.401, 9.969, 4.213], [0.515, 2.894, 7.765], [2.706, 7.88, 7.85], [10.431, 5.792, 4.975], [1.668, 1.238, 3.746], [2.914, 7.419, 5.095], [3.296, 2.596, 1.551], [5.735, 8.921, 2.303], [7.284, 0.995, 0.079], [9.382, 4.755, 7.381], [7.074, 4.244, 5.882], [1.419, 3.486, 4.619], [7.881, 6.726, 5.673], [0.37, 8.749, 1.684], [4.459, 7.146, 9.658], [9.878, 0.164, 7.811], [1.285, 7.266, 10.141], [3.895, 10.143, 6.744], [8.15, 9.606, 6.325], [4.987, 6.658, 1.798], [7.015, 0.643, 2.673], [9.404, 3.146, 5.434], [1.787, 0.304, 1.247], [8.692, 3.496, 0.324], [6.539, 5.269, 3.786], [4.636, 0.192, 1.221], [1.673, 6.091, 2.821], [6.017, 0.125, 8.426], [3.42, 9.351, 10.168], [8.096, 2.271, 8.306], [3.914, 4.548, 8.709], [9.639, 0.616, 4.638], [1.416, 0.202, 6.373], [3.049, 5.266, 0.635], [8.973, 5.838, 9.635], [0.867, 9.883, 9.667], [5.056, 2.548, 10.227], [2.891, 1.206, 9.205], [2.963, 2.272, 6.732], [8.31, 8.124, 8.85], [6.961, 1.846, 5.089], [3.924, 4.484, 3.215], [9.057, 9.751, 0.103], [8.144, 8.946, 3.15], [8.752, 3.609, 3.015], [9.655, 1.241, 2.028], [5.972, 3.065, 2.333], [0.598, 8.662, 4.468], [5.275, 7.999, 6.947], [7.775, 7.44, 0.951], [0.989, 3.452, 2.183], [8.64, 6.312, 3.067]], "Sc": [[10.21, 9.69, 6.066], [6.588, 6.775, 9.789], [6.814, 7.263, 3.051], [5.01, 0.388, 3.141], [8.378, 5.265, 1.204], [7.797, 2.29, 1.66], [0.567, 4.238, 6.269], [10.496, 7.122, 3.245], [9.633, 7.663, 10.503], [5.982, 6.18, 6.137], [1.628, 9.787, 3.15], [8.145, 10.048, 8.367]], "Ti": [[1.659, 7.274, 6.504], [4.588, 8.359, 0.939], [1.238, 4.989, 1.218], [7.784, 2.724, 6.501], [4.505, 8.784, 5.397], [10.458, 0.448, 0.566], [2.955, 0.801, 5.637], [6.347, 1.769, 9.17], [2.618, 2.965, 3.32], [1.747, 8.861, 0.324], [4.219, 3.5, 7.313], [3.349, 1.149, 0.398]]}}, "run_times": ["melt and quench on the learned potential PET-MAD-S 1.6 (with VASP's single points, to correct its pressure), 6 runs (97 to 102 atoms): 6,705 to 11,415 s each on 4 vCPUs (AMD EPYC).", "r²SCAN+rVV10 relaxation in VASP, 6 runs (97 to 102 atoms): 357 to 2,553 s each on 16 vCPUs (AMD EPYC, Intel Xeon).", "r²SCAN response to a field in VASP, 4 runs (97 to 102 atoms): 2,453 to 3,285 s each on 16 vCPUs (AMD EPYC, Intel Xeon).", "r²SCAN+rVV10 force constants in VASP, 4 runs (97 to 102 atoms): 913 to 1,153 s each on 16 vCPUs (AMD EPYC).", "r²SCAN+rVV10 elastic constants in VASP, 6 runs (97 to 102 atoms): 990 to 2,849 s each on 16 vCPUs (AMD EPYC, Intel Xeon).", "HSE06 levels in VASP, 4 runs (97 to 102 atoms): 291 to 411 s each on 16 vCPUs (AMD EPYC).", "r²SCAN optical spectrum in VASP, 4 runs (97 to 102 atoms): 854 to 1,921 s each on 16 vCPUs (AMD EPYC, Intel Xeon)."]}